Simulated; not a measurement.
{"material": "amorphous Dy₀.₇Mg₀.₃O₁.₃₅ on GaN", "family": "amorphous insulators on GaN and silicon carbide", "design": {"channel": "GaN", "host": "Dy", "guest": "Mg", "share": 0.3, "nitrogen": 0}, "what": "one periodic stack of amorphous Dy₀.₇Mg₀.₃O₁.₃₅ and GaN(0001), with two interfaces", "formula": "Dy32Ga120Mg14H18N120O71", "method": "Quenched from the melt with the learned potential PET-MAD, and partly relaxed in r²SCAN (our DFT code) with the channel's inner planes held. The barriers use this stack's line-up, HSE06 edges for the channel, and dielectric-dependent PBE0 edges for the vibrating glass. The channel is two mirrored halves, whose backs are capped with hydrogen and face each other across a gap.", "check_against_measurements": {"summary": "Barriers for holes were compared with 18 photoemission values from three groups, mostly of simple oxides on GaN. A change of insulator within one group's values was 0.63 eV off, against 1.03 eV for predicting no change, but among the metal oxides alone it was hardly better than predicting no change. Barriers for electrons failed the same check (1.6 eV off, no better than no change), and oxynitrides, the interface's own dipole and the other properties are unchecked.", "properties": {"barrier for holes": {"bar": "missed, with an error in a change of 0.63 eV, where 0.5 was allowed and predicting no change gives 1.03", "least_change_taken_as_resolved": "0.65 eV"}}, "failed": {"barrier for electrons": "an error in a change of 1.63 eV, against a bar of 0.50 and 1.60 for predicting no change"}}, "known_limit": "Against 12 measured cases on GaN and SiC, ten of this method's conduction edges were within about 0.8 eV, as often high as low. MgO's was about 3 eV too low, and that of an oxide of Al and Ti 1.5 eV too high. So a change in the barrier for electrons between insulators was no better than predicting none. Where our DFT code holds a lanthanide's 4f shell in the core, it uses pslibrary's PAW files with an added f projector. That projector was set by agreement with VASP, so a repeat in VASP isn't wholly independent.", "caveats": ["The learned potential treated Dy as Y. DFT has Dy with its 4f shell in the core, so the edges leave out any 4f levels.", "By our own rule, a cell is partly crystallised if its cations' strongest Bragg peak is over half a perfect crystal's. Glassy ones have 0.15 to 0.4 of it, and some lie between.", "The hybrid's gaps of these glasses can miss those of real films by about 2 eV either way. Silica's is 9.9 eV against a measured 8.9 (Afanas'ev and Stesmans, 2000), and MgO's barriers on GaN are 2.3 eV for holes and 0.1 for electrons, against a measured 1.2 and 2.8 (Supardan and colleagues, 2019)."], "quench_ps": 13.8, "partly_crystallised": false, "strongest_bragg_peak_of_the_cations": 0.152, "barriers_ev": {"electrons": 1.139, "holes": 1.285}, "r2scan_gap_at_one_k_point_ev": 2.091, "largest_force_left_ev_angstrom": 0.058, "structure_from_learned_potential": {"lattice_angstrom": [[9.567, 5.524, 0.0], [-9.567, 5.524, 0.0], [0.0, 0.0, 47.733]], "sites_fractional": [["Ga", 0.0057, 0.5006, 0.5861], ["Ga", 0.1712, 0.8324, 0.5887], ["Ga", 0.0048, 0.0015, 0.5899], ["Ga", 0.1722, 0.3375, 0.5869], ["Ga", 0.3372, 0.6711, 0.5885], ["Ga", 0.3335, 0.167, 0.5883], ["Ga", 0.5011, 0.4965, 0.5877], ["Ga", 0.6742, 0.8336, 0.587], ["Ga", 0.5046, 0.0057, 0.5878], ["Ga", 0.6735, 0.3364, 0.5885], ["Ga", 0.8392, 0.6662, 0.5899], ["Ga", 0.8367, 0.1663, 0.5876], ["N", 0.1725, 0.6697, 0.5739], ["N", 0.3356, 0.0009, 0.575], ["N", 0.1687, 0.1674, 0.5747], ["N", 0.3391, 0.5053, 0.5743], ["N", 0.5069, 0.8384, 0.5749], ["N", 0.5015, 0.3311, 0.5745], ["N", 0.6711, 0.6644, 0.5753], ["N", 0.8395, 0.0006, 0.5745], ["N", 0.6717, 0.1694, 0.5743], ["N", 0.838, 0.5024, 0.5744], ["N", 0.0036, 0.8332, 0.5756], ["N", 0.0023, 0.3316, 0.5738], ["Ga", 0.1678, 0.6676, 0.5333], ["Ga", 0.3334, 0.0, 0.5337], ["Ga", 0.1666, 0.1662, 0.5337], ["Ga", 0.3343, 0.5011, 0.5335], ["Ga", 0.5009, 0.8341, 0.5338], ["Ga", 0.4999, 0.3326, 0.5336], ["Ga", 0.6675, 0.666, 0.5339], ["Ga", 0.8347, 0.0003, 0.5336], ["Ga", 0.6674, 0.1673, 0.5335], ["Ga", 0.8335, 0.5006, 0.5336], ["Ga", 0.0002, 0.8331, 0.5343], ["Ga", 0.0001, 0.3328, 0.5332], ["N", 0.0, 0.5, 0.52], ["N", 0.1667, 0.8333, 0.52], ["N", 0.0, 0.0, 0.52], ["N", 0.1667, 0.3333, 0.52], ["N", 0.3333, 0.6667, 0.52], ["N", 0.3333, 0.1667, 0.52], ["N", 0.5, 0.5, 0.52], ["N", 0.6667, 0.8333, 0.52], ["N", 0.5, 0.0, 0.52], ["N", 0.6667, 0.3333, 0.52], ["N", 0.8333, 0.6667, 0.52], ["N", 0.8333, 0.1667, 0.52], ["Ga", 0.0, 0.5, 0.479], ["Ga", 0.1667, 0.8333, 0.479], ["Ga", 0.0, 0.0, 0.479], ["Ga", 0.1667, 0.3333, 0.479], ["Ga", 0.3333, 0.6667, 0.479], ["Ga", 0.3333, 0.1667, 0.479], ["Ga", 0.5, 0.5, 0.479], ["Ga", 0.6667, 0.8333, 0.479], ["Ga", 0.5, 0.0, 0.479], ["Ga", 0.6667, 0.3333, 0.479], ["Ga", 0.8333, 0.6667, 0.479], ["Ga", 0.8333, 0.1667, 0.479], ["N", 0.1667, 0.6667, 0.4656], ["N", 0.3333, 1.0, 0.4656], ["N", 0.1667, 0.1667, 0.4656], ["N", 0.3333, 0.5, 0.4656], ["N", 0.5, 0.8333, 0.4656], ["N", 0.5, 0.3333, 0.4656], ["N", 0.6667, 0.6667, 0.4656], ["N", 0.8333, 1.0, 0.4656], ["N", 0.6667, 0.1667, 0.4656], ["N", 0.8333, 0.5, 0.4656], ["N", 0.0, 0.8333, 0.4656], ["N", 1.0, 0.3333, 0.4656], ["Ga", 0.1667, 0.6667, 0.4246], ["Ga", 0.3333, 1.0, 0.4246], ["Ga", 0.1667, 0.1667, 0.4246], ["Ga", 0.3333, 0.5, 0.4246], ["Ga", 0.5, 0.8333, 0.4246], ["Ga", 0.5, 0.3333, 0.4246], ["Ga", 0.6667, 0.6667, 0.4246], ["Ga", 0.8333, 1.0, 0.4246], ["Ga", 0.6667, 0.1667, 0.4246], ["Ga", 0.8333, 0.5, 0.4246], ["Ga", 0.0, 0.8333, 0.4246], ["Ga", 1.0, 0.3333, 0.4246], ["N", 0.0, 0.5, 0.4112], ["N", 0.1667, 0.8333, 0.4112], ["N", 0.0, 0.0, 0.4112], ["N", 0.1667, 0.3333, 0.4112], ["N", 0.3333, 0.6667, 0.4112], ["N", 0.3333, 0.1667, 0.4112], ["N", 0.5, 0.5, 0.4112], ["N", 0.6667, 0.8333, 0.4112], ["N", 0.5, 0.0, 0.4112], ["N", 0.6667, 0.3333, 0.4112], ["N", 0.8333, 0.6667, 0.4112], ["N", 0.8333, 0.1667, 0.4112], ["Ga", 0.0, 0.5, 0.3702], ["Ga", 0.1667, 0.8333, 0.3702], ["Ga", 0.0, 0.0, 0.3702], ["Ga", 0.1667, 0.3333, 0.3702], ["Ga", 0.3333, 0.6667, 0.3702], ["Ga", 0.3333, 0.1667, 0.3702], ["Ga", 0.5, 0.5, 0.3702], ["Ga", 0.6667, 0.8333, 0.3702], ["Ga", 0.5, 0.0, 0.3702], ["Ga", 0.6667, 0.3333, 0.3702], ["Ga", 0.8333, 0.6667, 0.3702], ["Ga", 0.8333, 0.1667, 0.3702], ["N", 0.1667, 0.6667, 0.3568], ["N", 0.3333, 1.0, 0.3568], ["N", 0.1667, 0.1667, 0.3568], ["N", 0.3333, 0.5, 0.3568], ["N", 0.5, 0.8333, 0.3568], ["N", 0.5, 0.3333, 0.3568], ["N", 0.6667, 0.6667, 0.3568], ["N", 0.8333, 1.0, 0.3568], ["N", 0.6667, 0.1667, 0.3568], ["N", 0.8333, 0.5, 0.3568], ["N", 0.0, 0.8333, 0.3568], ["N", 1.0, 0.3333, 0.3568], ["H", 0.3333, 1.0, 0.3354], ["H", 0.1667, 0.1667, 0.3354], ["H", 0.3333, 0.5, 0.3354], ["H", 0.5, 0.8333, 0.3354], ["H", 0.6667, 0.6667, 0.3354], ["H", 0.6667, 0.1667, 0.3354], ["H", 0.8333, 0.5, 0.3354], ["H", 0.0, 0.8333, 0.3354], ["H", 1.0, 0.3333, 0.3354], ["Ga", 0.9957, 0.5012, 0.9993], ["Ga", 0.1607, 0.8275, 0.9986], ["Ga", 0.0024, 0.0042, 0.9978], ["Ga", 0.1709, 0.3349, 0.9986], ["Ga", 0.3278, 0.6646, 0.9995], ["Ga", 0.3304, 0.165, 0.001], ["Ga", 0.4994, 0.5009, 0.002], ["Ga", 0.6689, 0.8348, 0.001], ["Ga", 0.5067, 0.0009, 0.0002], ["Ga", 0.6689, 0.3406, 0.9977], ["Ga", 0.8327, 0.6722, 0.9997], ["Ga", 0.8368, 0.1709, 0.0081], ["N", 0.1629, 0.664, 0.0135], ["N", 0.3354, 0.9976, 0.0123], ["N", 0.1655, 0.1676, 0.0135], ["N", 0.3319, 0.501, 0.014], ["N", 0.499, 0.8316, 0.0133], ["N", 0.4997, 0.332, 0.0135], ["N", 0.6662, 0.669, 0.0144], ["N", 0.8347, 0.002, 0.0139], ["N", 0.6692, 0.1728, 0.0132], ["N", 0.832, 0.5037, 0.0134], ["N", 0.0008, 0.8386, 0.0131], ["N", 0.0039, 0.3374, 0.0135], ["Ga", 0.1663, 0.6667, 0.0541], ["Ga", 0.3329, 0.999, 0.0537], ["Ga", 0.1662, 0.1667, 0.0541], ["Ga", 0.333, 0.5003, 0.0544], ["Ga", 0.4993, 0.8324, 0.0542], ["Ga", 0.5003, 0.333, 0.0542], ["Ga", 0.6671, 0.6667, 0.0548], ["Ga", 0.8341, 0.9983, 0.0552], ["Ga", 0.6648, 0.1679, 0.055], ["Ga", 0.8331, 0.5006, 0.0539], ["Ga", 0.0004, 0.8341, 0.0538], ["Ga", 0.0034, 0.3367, 0.055], ["N", 0.0, 0.5, 0.0678], ["N", 0.1667, 0.8333, 0.0678], ["N", 0.0, 0.0, 0.0678], ["N", 0.1667, 0.3333, 0.0678], ["N", 0.3333, 0.6667, 0.0678], ["N", 0.3333, 0.1667, 0.0678], ["N", 0.5, 0.5, 0.0678], ["N", 0.6667, 0.8333, 0.0678], ["N", 0.5, 0.0, 0.0678], ["N", 0.6667, 0.3333, 0.0678], ["N", 0.8333, 0.6667, 0.0678], ["N", 0.8333, 0.1667, 0.0678], ["Ga", 0.0, 0.5, 0.1088], ["Ga", 0.1667, 0.8333, 0.1088], ["Ga", 0.0, 0.0, 0.1088], ["Ga", 0.1667, 0.3333, 0.1088], ["Ga", 0.3333, 0.6667, 0.1088], ["Ga", 0.3333, 0.1667, 0.1088], ["Ga", 0.5, 0.5, 0.1088], ["Ga", 0.6667, 0.8333, 0.1088], ["Ga", 0.5, 0.0, 0.1088], ["Ga", 0.6667, 0.3333, 0.1088], ["Ga", 0.8333, 0.6667, 0.1088], ["Ga", 0.8333, 0.1667, 0.1088], ["N", 0.1667, 0.6667, 0.1222], ["N", 0.3333, 1.0, 0.1222], ["N", 0.1667, 0.1667, 0.1222], ["N", 0.3333, 0.5, 0.1222], ["N", 0.5, 0.8333, 0.1222], ["N", 0.5, 0.3333, 0.1222], ["N", 0.6667, 0.6667, 0.1222], ["N", 0.8333, 1.0, 0.1222], ["N", 0.6667, 0.1667, 0.1222], ["N", 0.8333, 0.5, 0.1222], ["N", 0.0, 0.8333, 0.1222], ["N", 1.0, 0.3333, 0.1222], ["Ga", 0.1667, 0.6667, 0.1632], ["Ga", 0.3333, 1.0, 0.1632], ["Ga", 0.1667, 0.1667, 0.1632], ["Ga", 0.3333, 0.5, 0.1632], ["Ga", 0.5, 0.8333, 0.1632], ["Ga", 0.5, 0.3333, 0.1632], ["Ga", 0.6667, 0.6667, 0.1632], ["Ga", 0.8333, 1.0, 0.1632], ["Ga", 0.6667, 0.1667, 0.1632], ["Ga", 0.8333, 0.5, 0.1632], ["Ga", 0.0, 0.8333, 0.1632], ["Ga", 1.0, 0.3333, 0.1632], ["N", 0.0, 0.5, 0.1766], ["N", 0.1667, 0.8333, 0.1766], ["N", 0.0, 0.0, 0.1766], ["N", 0.1667, 0.3333, 0.1766], ["N", 0.3333, 0.6667, 0.1766], ["N", 0.3333, 0.1667, 0.1766], ["N", 0.5, 0.5, 0.1766], ["N", 0.6667, 0.8333, 0.1766], ["N", 0.5, 0.0, 0.1766], ["N", 0.6667, 0.3333, 0.1766], ["N", 0.8333, 0.6667, 0.1766], ["N", 0.8333, 0.1667, 0.1766], ["Ga", 0.0, 0.5, 0.2176], ["Ga", 0.1667, 0.8333, 0.2176], ["Ga", 0.0, 0.0, 0.2176], ["Ga", 0.1667, 0.3333, 0.2176], ["Ga", 0.3333, 0.6667, 0.2176], ["Ga", 0.3333, 0.1667, 0.2176], ["Ga", 0.5, 0.5, 0.2176], ["Ga", 0.6667, 0.8333, 0.2176], ["Ga", 0.5, 0.0, 0.2176], ["Ga", 0.6667, 0.3333, 0.2176], ["Ga", 0.8333, 0.6667, 0.2176], ["Ga", 0.8333, 0.1667, 0.2176], ["N", 0.1667, 0.6667, 0.2311], ["N", 0.3333, 1.0, 0.2311], ["N", 0.1667, 0.1667, 0.2311], ["N", 0.3333, 0.5, 0.2311], ["N", 0.5, 0.8333, 0.2311], ["N", 0.5, 0.3333, 0.2311], ["N", 0.6667, 0.6667, 0.2311], ["N", 0.8333, 1.0, 0.2311], ["N", 0.6667, 0.1667, 0.2311], ["N", 0.8333, 0.5, 0.2311], ["N", 0.0, 0.8333, 0.2311], ["N", 1.0, 0.3333, 0.2311], ["H", 0.3333, 1.0, 0.2524], ["H", 0.1667, 0.1667, 0.2524], ["H", 0.3333, 0.5, 0.2524], ["H", 0.5, 0.8333, 0.2524], ["H", 0.6667, 0.6667, 0.2524], ["H", 0.6667, 0.1667, 0.2524], ["H", 0.8333, 0.5, 0.2524], ["H", 0.0, 0.8333, 0.2524], ["H", 1.0, 0.3333, 0.2524], ["O", 0.0277, 0.7068, 0.8508], ["Dy", 0.8562, 0.8454, 0.6571], ["Dy", 0.8691, 0.197, 0.8845], ["Mg", 0.0965, 0.0507, 0.7731], ["Dy", 0.0156, 0.6411, 0.653], ["O", 0.3595, 0.7006, 0.6267], ["O", 0.1716, 0.5368, 0.8139], ["O", 0.7597, 0.437, 0.8233], ["Mg", 0.1262, 0.6758, 0.7612], ["O", 0.9305, 0.2506, 0.7327], ["O", 0.326, 0.159, 0.6281], ["Dy", 0.5499, 0.5234, 0.7092], ["O", 0.0788, 0.9628, 0.91], ["O", 0.498, 0.1382, 0.8413], ["Mg", 0.4716, 0.4698, 0.8905], ["Dy", 0.3066, 0.3188, 0.6548], ["Dy", 0.7198, 0.2119, 0.8263], ["O", 0.6806, 0.6461, 0.6749], ["O", 0.1115, 0.9931, 0.733], ["Mg", 0.8381, 0.5298, 0.9439], ["O", 0.1746, 0.0285, 0.8072], ["O", 0.6812, 0.8481, 0.9621], ["O", 0.9714, 0.4817, 0.9611], ["O", 0.3275, 0.1633, 0.9621], ["O", 0.948, 0.3841, 0.8533], ["Dy", 0.6955, 0.7727, 0.7854], ["O", 0.4972, 0.4871, 0.627], ["O", 0.6028, 0.4359, 0.8699], ["O", 0.1635, 0.8181, 0.9608], ["O", 0.371, 0.5086, 0.6821], ["O", 0.1046, 0.2317, 0.678], ["Mg", 0.1729, 0.8644, 0.7041], ["O", 0.9239, 0.8624, 0.778], ["Dy", 0.615, 0.8764, 0.7171], ["O", 0.355, 0.9844, 0.9004], ["O", 0.2264, 0.7157, 0.6884], ["O", 0.1552, 0.5256, 0.7441], ["O", 0.1822, 0.3504, 0.6251], ["Mg", 0.4894, 0.3374, 0.9486], ["Mg", 0.2894, 0.5967, 0.7093], ["Dy", 0.8787, 0.8452, 0.9306], ["O", 0.838, 0.9264, 0.7071], ["Mg", 0.1719, 0.9852, 0.6465], ["Dy", 0.8283, 0.4997, 0.8697], ["Dy", 0.5071, 0.6706, 0.9429], ["O", 0.0311, 0.6944, 0.7278], ["O", 0.7694, 0.9883, 0.9083], ["O", 0.6002, 0.1833, 0.786], ["Dy", 0.7144, 0.437, 0.7768], ["O", 0.4715, 0.6554, 0.729], ["O", 0.0817, 0.3082, 0.9049], ["Mg", 0.6849, 0.003, 0.9421], ["Dy", 0.3958, 0.1207, 0.8036], ["O", 0.6697, 0.3425, 0.6264], ["O", 0.8831, 0.2995, 0.7903], ["Dy", 0.3622, 0.8589, 0.6561], ["O", 0.0151, 0.9914, 0.6283], ["O", 0.0311, 0.8373, 0.676], ["O", 0.5617, 0.8705, 0.6719], ["O", 0.1824, 0.8302, 0.6281], ["Dy", 0.162, 0.1813, 0.9295], ["Mg", 0.5059, 0.1921, 0.643], ["Dy", 0.1337, 0.4906, 0.9358], ["Dy", 0.7271, 0.1508, 0.7558], ["O", 0.5372, 0.0119, 0.9615], ["O", 0.247, 0.8248, 0.7885], ["O", 0.3342, 0.0263, 0.6803], ["O", 0.4967, 0.5007, 0.9636], ["O", 0.517, 0.0283, 0.6275], ["O", 0.5711, 0.0483, 0.7219], ["Mg", 0.9706, 0.4766, 0.8141], ["Dy", 0.9434, 0.4577, 0.7202], ["O", 0.9417, 0.4449, 0.6773], ["O", 0.169, 0.3372, 0.9606], ["O", 0.0247, 0.5013, 0.6239], ["O", 0.954, 0.5976, 0.7839], ["O", 0.4743, 0.3518, 0.7958], ["Mg", 0.6674, 0.9953, 0.6397], ["Dy", 0.049, 0.801, 0.8093], ["O", 0.3202, 0.6519, 0.9607], ["O", 0.9928, 0.0219, 0.9599], ["O", 0.5674, 0.6702, 0.9009], ["O", 0.3606, 0.4597, 0.8583], ["Dy", 0.0343, 0.1365, 0.7169], ["O", 0.178, 0.6237, 0.8985], ["Dy", 0.3595, 0.7209, 0.8058], ["O", 0.9026, 0.6415, 0.9079], ["Dy", 0.5046, 0.6638, 0.6492], ["O", 0.1498, 0.2454, 0.7635], ["O", 0.6851, 0.7345, 0.8321], ["O", 0.4082, 0.7464, 0.8488], ["Dy", 0.9068, 0.7917, 0.7335], ["O", 0.6979, 0.6149, 0.7524], ["Dy", 0.4973, 0.1936, 0.7109], ["Dy", 0.3411, 0.9855, 0.9443], ["Mg", 0.6627, 0.4919, 0.6462], ["O", 0.4374, 0.3293, 0.7339], ["O", 0.843, 0.6579, 0.6299], ["Dy", 0.534, 0.5031, 0.8316], ["O", 0.5265, 0.3344, 0.6757], ["O", 0.6775, 0.9315, 0.7637], ["O", 0.3964, 0.2967, 0.9122], ["O", 0.4691, 0.6058, 0.7934], ["Dy", 0.3684, 0.4193, 0.7661], ["Dy", 0.2022, 0.5211, 0.8609], ["Dy", 0.6214, 0.8339, 0.8652], ["O", 0.7253, 0.3487, 0.7356], ["Dy", 0.0004, 0.3226, 0.6485], ["O", 0.6902, 0.8388, 0.6263], ["Dy", 0.5027, 0.2001, 0.8839], ["Dy", 0.124, 0.7947, 0.8918], ["O", 0.7255, 0.2772, 0.8914], ["Mg", 0.0493, 0.3474, 0.7674], ["O", 0.8283, 0.6836, 0.9619], ["O", 0.7423, 0.0542, 0.8501], ["O", 0.8327, 0.155, 0.6268], ["O", 0.6667, 0.359, 0.9596]]}, "structure_after_r2scan": {"lattice_angstrom": [[9.567, 5.524, 0.0], [-9.567, 5.524, 0.0], [0.0, 0.0, 47.733]], "sites_fractional": [["Ga", 0.0038, 0.4996, 0.5862], ["Ga", 0.1683, 0.8305, 0.5885], ["Ga", 0.0023, 1.0, 0.5897], ["Ga", 0.1698, 0.3361, 0.5868], ["Ga", 0.3352, 0.6702, 0.5882], ["Ga", 0.3309, 0.1656, 0.5881], ["Ga", 0.4986, 0.495, 0.5876], ["Ga", 0.6717, 0.8319, 0.5869], ["Ga", 0.502, 0.0044, 0.5876], ["Ga", 0.6709, 0.3351, 0.5883], ["Ga", 0.8367, 0.6649, 0.5899], ["Ga", 0.8342, 0.1647, 0.5874], ["N", 0.1703, 0.6682, 0.5738], ["N", 0.3331, 0.9994, 0.5749], ["N", 0.1666, 0.1664, 0.5746], ["N", 0.3369, 0.5041, 0.5743], ["N", 0.5052, 0.8376, 0.5748], ["N", 0.4993, 0.3299, 0.5744], ["N", 0.6688, 0.6628, 0.5752], ["N", 0.8372, 0.9993, 0.5744], ["N", 0.6694, 0.1681, 0.5742], ["N", 0.8363, 0.5013, 0.5744], ["N", 0.0014, 0.8318, 0.5755], ["N", 0.0003, 0.3305, 0.5738], ["Ga", 0.1675, 0.6674, 0.5333], ["Ga", 0.3331, 0.9999, 0.5338], ["Ga", 0.1663, 0.1661, 0.5338], ["Ga", 0.334, 0.501, 0.5335], ["Ga", 0.5007, 0.8341, 0.5337], ["Ga", 0.4998, 0.3326, 0.5337], ["Ga", 0.6674, 0.6658, 0.5339], ["Ga", 0.8345, 0.0002, 0.5336], ["Ga", 0.6671, 0.1672, 0.5335], ["Ga", 0.8334, 0.5006, 0.5337], ["Ga", 0.9999, 0.8329, 0.5343], ["Ga", 0.9998, 0.3327, 0.5332], ["N", 0.0, 0.5, 0.52], ["N", 0.1667, 0.8333, 0.52], ["N", 0.0, 0.0, 0.52], ["N", 0.1667, 0.3333, 0.52], ["N", 0.3333, 0.6667, 0.52], ["N", 0.3333, 0.1667, 0.52], ["N", 0.5, 0.5, 0.52], ["N", 0.6667, 0.8333, 0.52], ["N", 0.5, 0.0, 0.52], ["N", 0.6667, 0.3333, 0.52], ["N", 0.8333, 0.6667, 0.52], ["N", 0.8333, 0.1667, 0.52], ["Ga", 0.0, 0.5, 0.479], ["Ga", 0.1667, 0.8333, 0.479], ["Ga", 0.0, 0.0, 0.479], ["Ga", 0.1667, 0.3333, 0.479], ["Ga", 0.3333, 0.6667, 0.479], ["Ga", 0.3333, 0.1667, 0.479], ["Ga", 0.5, 0.5, 0.479], ["Ga", 0.6667, 0.8333, 0.479], ["Ga", 0.5, 0.0, 0.479], ["Ga", 0.6667, 0.3333, 0.479], ["Ga", 0.8333, 0.6667, 0.479], ["Ga", 0.8333, 0.1667, 0.479], ["N", 0.1667, 0.6667, 0.4656], ["N", 0.3333, 1.0, 0.4656], ["N", 0.1667, 0.1667, 0.4656], ["N", 0.3333, 0.5, 0.4656], ["N", 0.5, 0.8333, 0.4656], ["N", 0.5, 0.3333, 0.4656], ["N", 0.6667, 0.6667, 0.4656], ["N", 0.8333, 1.0, 0.4656], ["N", 0.6667, 0.1667, 0.4656], ["N", 0.8333, 0.5, 0.4656], ["N", 0.0, 0.8333, 0.4656], ["N", 1.0, 0.3333, 0.4656], ["Ga", 0.1667, 0.6667, 0.4246], ["Ga", 0.3333, 1.0, 0.4246], ["Ga", 0.1667, 0.1667, 0.4246], ["Ga", 0.3333, 0.5, 0.4246], ["Ga", 0.5, 0.8333, 0.4246], ["Ga", 0.5, 0.3333, 0.4246], ["Ga", 0.6667, 0.6667, 0.4246], ["Ga", 0.8333, 1.0, 0.4246], ["Ga", 0.6667, 0.1667, 0.4246], ["Ga", 0.8333, 0.5, 0.4246], ["Ga", 0.0, 0.8333, 0.4246], ["Ga", 1.0, 0.3333, 0.4246], ["N", 0.0, 0.5, 0.4112], ["N", 0.1667, 0.8333, 0.4112], ["N", 0.0, 0.0, 0.4112], ["N", 0.1667, 0.3333, 0.4112], ["N", 0.3333, 0.6667, 0.4112], ["N", 0.3333, 0.1667, 0.4112], ["N", 0.5, 0.5, 0.4112], ["N", 0.6667, 0.8333, 0.4112], ["N", 0.5, 0.0, 0.4112], ["N", 0.6667, 0.3333, 0.4112], ["N", 0.8333, 0.6667, 0.4112], ["N", 0.8333, 0.1667, 0.4112], ["Ga", 0.0, 0.5, 0.3702], ["Ga", 0.1667, 0.8333, 0.3702], ["Ga", 0.0, 0.0, 0.3702], ["Ga", 0.1667, 0.3333, 0.3702], ["Ga", 0.3333, 0.6667, 0.3702], ["Ga", 0.3333, 0.1667, 0.3702], ["Ga", 0.5, 0.5, 0.3702], ["Ga", 0.6667, 0.8333, 0.3702], ["Ga", 0.5, 0.0, 0.3702], ["Ga", 0.6667, 0.3333, 0.3702], ["Ga", 0.8333, 0.6667, 0.3702], ["Ga", 0.8333, 0.1667, 0.3702], ["N", 0.1667, 0.6667, 0.3568], ["N", 0.3333, 1.0, 0.3568], ["N", 0.1667, 0.1667, 0.3568], ["N", 0.3333, 0.5, 0.3568], ["N", 0.5, 0.8333, 0.3568], ["N", 0.5, 0.3333, 0.3568], ["N", 0.6667, 0.6667, 0.3568], ["N", 0.8333, 1.0, 0.3568], ["N", 0.6667, 0.1667, 0.3568], ["N", 0.8333, 0.5, 0.3568], ["N", 0.0, 0.8333, 0.3568], ["N", 1.0, 0.3333, 0.3568], ["H", 0.3333, 1.0, 0.3354], ["H", 0.1667, 0.1667, 0.3354], ["H", 0.3333, 0.5, 0.3354], ["H", 0.5, 0.8333, 0.3354], ["H", 0.6667, 0.6667, 0.3354], ["H", 0.6667, 0.1667, 0.3354], ["H", 0.8333, 0.5, 0.3354], ["H", 0.0, 0.8333, 0.3354], ["H", 1.0, 0.3333, 0.3354], ["Ga", 0.9929, 0.4992, 0.9989], ["Ga", 0.1573, 0.8257, 0.9986], ["Ga", 0.9998, 0.0031, 0.9981], ["Ga", 0.1683, 0.3335, 0.9982], ["Ga", 0.3244, 0.6625, 0.999], ["Ga", 0.3272, 0.1634, 0.0008], ["Ga", 0.4972, 0.4994, 0.0013], ["Ga", 0.666, 0.8335, 0.0008], ["Ga", 0.5012, 0.9985, 0.9991], ["Ga", 0.6658, 0.3386, 0.9972], ["Ga", 0.8304, 0.671, 0.9997], ["Ga", 0.8347, 0.1697, 0.0079], ["N", 0.1604, 0.6623, 0.0133], ["N", 0.3318, 0.996, 0.0122], ["N", 0.1632, 0.1669, 0.0135], ["N", 0.33, 0.4997, 0.0136], ["N", 0.4959, 0.8303, 0.0127], ["N", 0.4973, 0.3308, 0.0132], ["N", 0.6635, 0.6675, 0.0141], ["N", 0.8321, 0.0005, 0.0139], ["N", 0.6657, 0.17, 0.0125], ["N", 0.8296, 0.5019, 0.0131], ["N", 0.9981, 0.8372, 0.0131], ["N", 0.002, 0.3366, 0.0133], ["Ga", 0.1661, 0.6664, 0.0539], ["Ga", 0.3325, 0.9988, 0.0536], ["Ga", 0.166, 0.1668, 0.0541], ["Ga", 0.3328, 0.5002, 0.0541], ["Ga", 0.4987, 0.8322, 0.0539], ["Ga", 0.4998, 0.333, 0.054], ["Ga", 0.6666, 0.6664, 0.0546], ["Ga", 0.8338, 0.9981, 0.0552], ["Ga", 0.6642, 0.1675, 0.0547], ["Ga", 0.8328, 0.5005, 0.0538], ["Ga", 0.0001, 0.8339, 0.0538], ["Ga", 0.0033, 0.3366, 0.0548], ["N", 0.0, 0.5, 0.0678], ["N", 0.1667, 0.8333, 0.0678], ["N", 0.0, 0.0, 0.0678], ["N", 0.1667, 0.3333, 0.0678], ["N", 0.3333, 0.6667, 0.0678], ["N", 0.3333, 0.1667, 0.0678], ["N", 0.5, 0.5, 0.0678], ["N", 0.6667, 0.8333, 0.0678], ["N", 0.5, 0.0, 0.0678], ["N", 0.6667, 0.3333, 0.0678], ["N", 0.8333, 0.6667, 0.0678], ["N", 0.8333, 0.1667, 0.0678], ["Ga", 0.0, 0.5, 0.1088], ["Ga", 0.1667, 0.8333, 0.1088], ["Ga", 0.0, 0.0, 0.1088], ["Ga", 0.1667, 0.3333, 0.1088], ["Ga", 0.3333, 0.6667, 0.1088], ["Ga", 0.3333, 0.1667, 0.1088], ["Ga", 0.5, 0.5, 0.1088], ["Ga", 0.6667, 0.8333, 0.1088], ["Ga", 0.5, 0.0, 0.1088], ["Ga", 0.6667, 0.3333, 0.1088], ["Ga", 0.8333, 0.6667, 0.1088], ["Ga", 0.8333, 0.1667, 0.1088], ["N", 0.1667, 0.6667, 0.1222], ["N", 0.3333, 1.0, 0.1222], ["N", 0.1667, 0.1667, 0.1222], ["N", 0.3333, 0.5, 0.1222], ["N", 0.5, 0.8333, 0.1222], ["N", 0.5, 0.3333, 0.1222], ["N", 0.6667, 0.6667, 0.1222], ["N", 0.8333, 1.0, 0.1222], ["N", 0.6667, 0.1667, 0.1222], ["N", 0.8333, 0.5, 0.1222], ["N", 0.0, 0.8333, 0.1222], ["N", 1.0, 0.3333, 0.1222], ["Ga", 0.1667, 0.6667, 0.1632], ["Ga", 0.3333, 1.0, 0.1632], ["Ga", 0.1667, 0.1667, 0.1632], ["Ga", 0.3333, 0.5, 0.1632], ["Ga", 0.5, 0.8333, 0.1632], ["Ga", 0.5, 0.3333, 0.1632], ["Ga", 0.6667, 0.6667, 0.1632], ["Ga", 0.8333, 1.0, 0.1632], ["Ga", 0.6667, 0.1667, 0.1632], ["Ga", 0.8333, 0.5, 0.1632], ["Ga", 0.0, 0.8333, 0.1632], ["Ga", 1.0, 0.3333, 0.1632], ["N", 0.0, 0.5, 0.1766], ["N", 0.1667, 0.8333, 0.1766], ["N", 0.0, 0.0, 0.1766], ["N", 0.1667, 0.3333, 0.1766], ["N", 0.3333, 0.6667, 0.1766], ["N", 0.3333, 0.1667, 0.1766], ["N", 0.5, 0.5, 0.1766], ["N", 0.6667, 0.8333, 0.1766], ["N", 0.5, 0.0, 0.1766], ["N", 0.6667, 0.3333, 0.1766], ["N", 0.8333, 0.6667, 0.1766], ["N", 0.8333, 0.1667, 0.1766], ["Ga", 0.0, 0.5, 0.2176], ["Ga", 0.1667, 0.8333, 0.2176], ["Ga", 0.0, 0.0, 0.2176], ["Ga", 0.1667, 0.3333, 0.2176], ["Ga", 0.3333, 0.6667, 0.2176], ["Ga", 0.3333, 0.1667, 0.2176], ["Ga", 0.5, 0.5, 0.2176], ["Ga", 0.6667, 0.8333, 0.2176], ["Ga", 0.5, 0.0, 0.2176], ["Ga", 0.6667, 0.3333, 0.2176], ["Ga", 0.8333, 0.6667, 0.2176], ["Ga", 0.8333, 0.1667, 0.2176], ["N", 0.1667, 0.6667, 0.2311], ["N", 0.3333, 1.0, 0.2311], ["N", 0.1667, 0.1667, 0.2311], ["N", 0.3333, 0.5, 0.2311], ["N", 0.5, 0.8333, 0.2311], ["N", 0.5, 0.3333, 0.2311], ["N", 0.6667, 0.6667, 0.2311], ["N", 0.8333, 1.0, 0.2311], ["N", 0.6667, 0.1667, 0.2311], ["N", 0.8333, 0.5, 0.2311], ["N", 0.0, 0.8333, 0.2311], ["N", 1.0, 0.3333, 0.2311], ["H", 0.3333, 1.0, 0.2524], ["H", 0.1667, 0.1667, 0.2524], ["H", 0.3333, 0.5, 0.2524], ["H", 0.5, 0.8333, 0.2524], ["H", 0.6667, 0.6667, 0.2524], ["H", 0.6667, 0.1667, 0.2524], ["H", 0.8333, 0.5, 0.2524], ["H", 0.0, 0.8333, 0.2524], ["H", 1.0, 0.3333, 0.2524], ["O", 0.0092, 0.6909, 0.8495], ["Dy", 0.8481, 0.8413, 0.6572], ["Dy", 0.8498, 0.1831, 0.8834], ["Mg", 0.0751, 0.038, 0.7728], ["Dy", 0.0083, 0.6372, 0.6535], ["O", 0.3547, 0.6989, 0.6263], ["O", 0.1478, 0.5144, 0.8124], ["O", 0.7402, 0.4287, 0.8229], ["Mg", 0.1052, 0.6621, 0.7596], ["O", 0.9118, 0.239, 0.7324], ["O", 0.3204, 0.1562, 0.6277], ["Dy", 0.5373, 0.517, 0.7093], ["O", 0.0767, 0.9558, 0.9112], ["O", 0.48, 0.1372, 0.8404], ["Mg", 0.4456, 0.4546, 0.8894], ["Dy", 0.298, 0.313, 0.6551], ["Dy", 0.7, 0.204, 0.8259], ["O", 0.6732, 0.6398, 0.6753], ["O", 0.0942, 0.982, 0.7327], ["Mg", 0.8327, 0.5275, 0.9438], ["O", 0.1562, 0.0152, 0.8061], ["O", 0.6764, 0.8462, 0.9618], ["O", 0.9654, 0.4764, 0.9607], ["O", 0.3199, 0.1598, 0.9619], ["O", 0.9262, 0.3689, 0.8521], ["Dy", 0.6756, 0.7592, 0.7843], ["O", 0.4907, 0.4841, 0.6269], ["O", 0.5857, 0.4282, 0.8698], ["O", 0.1528, 0.8124, 0.9607], ["O", 0.3619, 0.5041, 0.6817], ["O", 0.0955, 0.2269, 0.6782], ["Mg", 0.1601, 0.8579, 0.7039], ["O", 0.9044, 0.8474, 0.7773], ["Dy", 0.6031, 0.8694, 0.7165], ["O", 0.3407, 0.9709, 0.8987], ["O", 0.2157, 0.71, 0.6877], ["O", 0.1384, 0.5135, 0.7434], ["O", 0.1762, 0.3465, 0.6251], ["Mg", 0.4818, 0.3325, 0.9478], ["Mg", 0.2752, 0.5892, 0.7088], ["Dy", 0.8761, 0.8446, 0.9314], ["O", 0.827, 0.9209, 0.7059], ["Mg", 0.1648, 0.9809, 0.6465], ["Dy", 0.8097, 0.4878, 0.8692], ["Dy", 0.5009, 0.6683, 0.9426], ["O", 0.0115, 0.6814, 0.7262], ["O", 0.7552, 0.9782, 0.9082], ["O", 0.5804, 0.1724, 0.7853], ["Dy", 0.6971, 0.4263, 0.7759], ["O", 0.4576, 0.6497, 0.7284], ["O", 0.0676, 0.2994, 0.9038], ["Mg", 0.6734, 0.9978, 0.942], ["Dy", 0.3783, 0.1176, 0.8027], ["O", 0.6625, 0.3402, 0.6261], ["O", 0.8599, 0.2911, 0.7895], ["Dy", 0.3548, 0.8553, 0.6559], ["O", 0.0084, 0.9869, 0.628], ["O", 0.0225, 0.833, 0.6754], ["O", 0.5535, 0.8657, 0.6714], ["O", 0.1759, 0.8258, 0.628], ["Dy", 0.1521, 0.1761, 0.9291], ["Mg", 0.5001, 0.1897, 0.643], ["Dy", 0.1259, 0.484, 0.9351], ["Dy", 0.7079, 0.1389, 0.7554], ["O", 0.5207, 0.0044, 0.9601], ["O", 0.224, 0.8056, 0.7873], ["O", 0.3221, 0.0218, 0.6798], ["O", 0.492, 0.4975, 0.9628], ["O", 0.5119, 0.026, 0.6274], ["O", 0.5538, 0.0372, 0.7213], ["Mg", 0.9498, 0.467, 0.8136], ["Dy", 0.924, 0.4431, 0.7198], ["O", 0.9289, 0.4372, 0.6769], ["O", 0.1623, 0.3324, 0.9601], ["O", 0.0202, 0.4989, 0.6239], ["O", 0.933, 0.5847, 0.7826], ["O", 0.4568, 0.3431, 0.7945], ["Mg", 0.6617, 0.9918, 0.6396], ["Dy", 0.0323, 0.7883, 0.8081], ["O", 0.3122, 0.6452, 0.96], ["O", 0.988, 0.0198, 0.9601], ["O", 0.5265, 0.6535, 0.8992], ["O", 0.3361, 0.437, 0.8561], ["Dy", 0.0191, 0.1282, 0.7168], ["O", 0.1544, 0.6078, 0.897], ["Dy", 0.3339, 0.6999, 0.8048], ["O", 0.8892, 0.6348, 0.907], ["Dy", 0.4966, 0.6593, 0.6494], ["O", 0.1297, 0.2333, 0.7631], ["O", 0.6582, 0.7235, 0.8315], ["O", 0.3795, 0.7252, 0.8477], ["Dy", 0.8899, 0.782, 0.7324], ["O", 0.6801, 0.6045, 0.7515], ["Dy", 0.4812, 0.1863, 0.7107], ["Dy", 0.3238, 0.9799, 0.9427], ["Mg", 0.6558, 0.4884, 0.6465], ["O", 0.4164, 0.3193, 0.7328], ["O", 0.8375, 0.6559, 0.6299], ["Dy", 0.5161, 0.4909, 0.8308], ["O", 0.5176, 0.3295, 0.6757], ["O", 0.6673, 0.9229, 0.7624], ["O", 0.3803, 0.2841, 0.9118], ["O", 0.4498, 0.5934, 0.7922], ["Dy", 0.3475, 0.4079, 0.7652], ["Dy", 0.1785, 0.5006, 0.8599], ["Dy", 0.5925, 0.8183, 0.8643], ["O", 0.7052, 0.3363, 0.7345], ["Dy", 0.9944, 0.3193, 0.6485], ["O", 0.6833, 0.8341, 0.626], ["Dy", 0.4843, 0.1889, 0.8833], ["Dy", 0.1089, 0.7801, 0.8904], ["O", 0.7063, 0.2635, 0.8894], ["Mg", 0.0302, 0.3372, 0.7679], ["O", 0.8245, 0.6811, 0.9619], ["O", 0.7155, 0.0412, 0.85], ["O", 0.8281, 0.1522, 0.6266], ["O", 0.6608, 0.3563, 0.959]]}, "definitions": "The barrier for holes is the channel's valence edge less the insulator's, and that for electrons is the insulator's conduction edge less the channel's. By our own rule, the glass's valence edge passes over one filled level for every 20 anions, which in oxides usually puts it 0.2 to 0.7 eV under the highest, and with nitrogen can put it further. Its conduction edge passes over up to as many empty levels that are spread over fewer than ten atoms.", "run_times": ["r²SCAN and HSE06 on the channel's crystal in our DFT code (4 atoms): 11 s on 16 vCPUs (Intel Xeon).", "melt, quench and vibrations of the glass with PET-MAD, 6 runs (101 atoms): 882 to 2,712 s each on 4 vCPUs (AMD EPYC, Intel Xeon).", "r²SCAN relaxation of the glass in our DFT code, 6 runs (101 atoms): 106 to 504 s each on 16 vCPUs (AMD EPYC, Intel Xeon).", "levels of the glass in our DFT code, once with HSE06 and twice with dielectric-dependent PBE0, 6 runs (101 atoms): 203 to 520 s each on 16 vCPUs (AMD EPYC, Intel Xeon).", "melt and quench of the insulator on the channel with PET-MAD, 10 runs (285 atoms): 888 to 1,859 s each on 16 vCPUs (AMD EPYC, Intel Xeon).", "r²SCAN relaxation of the stack in our DFT code, 10 runs (375 atoms): 327 to 2,000 s each on 16 vCPUs (AMD EPYC, Intel Xeon)."]}